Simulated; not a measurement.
{"formula": "Tl2ZrSeS2", "space_group": "P2_1/m", "property": "relaxed structure and formation energy", "method": {"name": "r²SCAN+rVV10", "program": "our DFT code"}, "notes": ["A learned potential took the relaxation's first steps, and DFT finished it. No distortion of lower symmetry was looked for, except any that an order of spins or orbitals brings, so the crystal may be unstable against one.", "The values with spin–orbit coupling rest on a further run, with no atom moved. All the others leave it out. In our tests on six compounds, our DFT code and VASP differed by 0.01 eV per atom on average in the coupling's effect on the formation energy.", "The hull is built from a list of measured and predicted phases of these elements, in the same method. Most of those were relaxed by a learned potential and then loosely by DFT, which in a few left the potential's cell as it was.", "In our tests the cohesive energies of 22 transition metals missed by 0.4 eV per atom on average, and a compound carries its elements' errors in proportion.", "Without spin–orbit coupling, which lowers free atoms of Tl, Pb, Bi and Po, the cohesive energy is too high.", "A label such as Tl1 counts that element's sites, in the structure's order.", "Our list of phases has no other structure of this formula, so none was compared.", "Without spin–orbit coupling, a narrow gap in r²SCAN+rVV10 of a compound of Sb, Te, Hg or Tl can be too wide as well as too narrow."], "structure": {"cell": {"a": 7.915, "b": 3.795, "c": 10.519, "beta": 97.72}, "sites": [["Tl", "2e", 0.0673, 0.25, 0.1526], ["Tl", "2e", 0.74, 0.25, 0.5029], ["Zr", "2e", 0.4185, 0.25, 0.8396], ["Se", "2e", 0.1259, 0.25, 0.6882], ["S", "2e", 0.4509, 0.25, 0.2786], ["S", "2e", 0.6876, 0.25, 0.0179]], "relaxed_in": "r²SCAN+rVV10", "before_relaxation": {"source": "a calculated one, made by putting other elements into a structure from the Materials Project or the Crystallography Open Database and relaxing it with the learned potential PET-OMat", "space_group": "P2_1/m", "cell": {"a": 8.034, "b": 3.843, "c": 10.807, "beta": 98.12}, "sites": [["Tl", "2e", 0.0701, 0.25, 0.1535], ["Tl", "2e", 0.7397, 0.25, 0.4883], ["Zr", "2e", 0.421, 0.25, 0.8439], ["Se", "2e", 0.1271, 0.25, 0.6947], ["S", "2e", 0.4541, 0.25, 0.2714], ["S", "2e", 0.6854, 0.25, 0.0184]]}}, "values": {"formation_energy_eV_per_atom": -1.143, "energy_above_hull_meV_per_atom": 0, "cohesive_energy_eV_per_atom": 4.4, "band_gap_eV": 0.82, "gap_is_direct": true, "least_direct_gap_eV": 0.82, "density_g_per_cm3": 6.82, "volume_Å3_per_atom": 26.09, "magnetic_order": "none", "formation_energy_with_spin_orbit_eV_per_atom": -1.098, "band_gap_with_spin_orbit_eV": 0.8, "least_direct_gap_with_spin_orbit_eV": 0.8, "dimensions_of_bonding": 3, "is_polar": false, "nearest_neighbours_Å": {"Zr–S": 2.56, "Zr–Se": 2.63, "Tl–Se": 3.06}, "neighbours": {"Tl1": "2 Se at 3.07 Å, 4 S (2 at 3.15 and 2 at 3.39 Å) and 4 Tl (2 at 3.76 and 2 at 3.79 Å)", "Tl2": "3 Se (2 at 3.06 and 1 at 3.40 Å), 1 S at 3.06 Å and 2 Tl at 3.79 Å [TlSe₃S, all to one side, with angles of 77, 91 and 165°; 2 more S at 3.48 Å]", "Zr": "5 S (2 at 2.56, 2 at 2.63 and 1 at 2.64 Å), 1 Se at 2.63 Å and 2 Zr at 3.79 Å [ZrS₅Se octahedron, angles 83 to 96°]", "Se": "1 Zr at 2.63 Å and 5 Tl (2 at 3.06, 2 at 3.07 and 1 at 3.40 Å)", "S1": "2 Zr at 2.56 Å (96° apart) and 2 Tl at 3.06 and 3.15 Å", "S2": "3 Zr (2 at 2.63 and 1 at 2.64 Å) and 3 Tl (1 at 3.15 and 2 at 3.39 Å)"}, "lowest_mixture_of_other_formulas": [{"formula": "Tl2ZrS3", "space_group": "P2_1/m", "share_of_atoms": 0.667, "formation_energy_eV_per_atom": -1.178, "structure_is_from": "the Materials Project"}, {"formula": "Tl2ZrSe3", "space_group": "P2_1/m", "share_of_atoms": 0.333, "formation_energy_eV_per_atom": -1.051, "structure_is_by_analogy": true}], "energy_above_that_mixture_meV_per_atom": -7}, "notes_on_the_results": {"notes": ["Through its 2 Se and 4 S, Tl1 shares edges with 5 Tl and 5 Zr, and corners with 5 Tl (Tl–Se/S–Tl 81 to 170°) and 3 Zr. Through its 3 Se and 1 S, Tl2 shares edges with 3 Tl and 2 Zr, and corners with 7 Tl (Tl–Se/S–Tl 77 to 170°) and 1 Zr. Through its 1 Se and 5 S, Zr shares edges with 7 Tl and 4 Zr, and corners with 4 Tl.", "The formation energy is relative to hcp Tl, ω-Zr (lower in r²SCAN+rVV10 than its usual form), trigonal Se and orthorhombic S₈.", "No moments survive from a start with parallel spins.", "The band gap is direct, at the zone-boundary point k = (0.5, 0, −0.5). Here k is in the reciprocal axes of the conventional cell."], "on_the_method": {"known_error": "On compounds with a large volume per atom in our tests, it missed measured formation enthalpies by 0.06 eV per atom and volumes by 1.7% on average. Its competing phases and elements may have used any of our builds. Put on one zero, their energies agreed within 0.13 meV per atom in nine of ten, but about one magnetic run in fifty ended in another state."}}, "run_times": {"relaxation_and_ground_state": ["The learned potential PET-MAD, first guess at the structure, which DFT may not use (12 atoms): 12 s on 4 vCPUs (AMD EPYC).", "Our DFT code, r²SCAN+rVV10 single point, 2 runs (12 atoms): 8 s (40 k-points) and 12 s (30 k-points, spin-polarised) on 4 vCPUs (AMD EPYC).", "Our DFT code, r²SCAN+rVV10 relaxation, 2 runs (12 atoms): 11 s (30 k-points, 8 steps) and 11 s (120 k-points, 2 steps) on 16 vCPUs.", "Our DFT code, r²SCAN+rVV10 single point with band energies, 2 runs (12 atoms, 72 k-points): 7 s (bands at 47 k-points) and 21 s (bands at 140 k-points) on 16 vCPUs.", "Our DFT code, r²SCAN+rVV10 single point with band energies (12 atoms, 72 k-points, bands at 10 k-points): 31 s on 4 vCPUs (Intel Xeon).", "Our DFT code, r²SCAN+rVV10+SOC single point with band energies (12 atoms, 40 k-points, bands at 13 k-points): 24 s on 16 vCPUs (AMD EPYC).", "Together these used 24 vCPU-minutes."]}}